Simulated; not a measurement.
{"formula": "La2YScSb4", "space_group": "P2/m", "property": "band gap", "method": {"name": "HSE06, without phonons or spin–orbit coupling, but for the values that name the coupling", "program": "dft", "known_error": "In our tests HSE06 closed several narrow gaps, of up to 0.3 eV, and an optical one of 0.75 eV. A zero can also be false where the real crystal has a lower symmetry."}, "values": {"band_gap_eV": 0.0, "band_gap_with_spin_orbit_eV": 0.0}, "structure": {"cell": {"a": 7.671, "b": 4.45, "c": 7.705, "beta": 109.59}, "sites": [["La", "1a", 0, 0, 0], ["La", "1f", 0, 0.5, 0.5], ["Y", "1e", 0.5, 0.5, 0], ["Sc", "1g", 0.5, 0, 0.5], ["Sb", "2m", 0.2684, 0, 0.7497], ["Sb", "2n", 0.2731, 0.5, 0.2641]], "relaxed_in": "r²SCAN+rVV10", "starting_structure": "a calculated one from the Alexandria database"}, "ground_state": {"method": "r²SCAN+rVV10", "program": "dft", "energy_above_hull_meV_per_atom": 27, "band_gap_eV": 0.0, "band_gap_with_spin_orbit_eV": 0.0, "magnetic_order": "none"}, "notes_on_the_results": {"notes": ["The valence and conduction bands overlap, by at least 0.67 eV.", "When HSE06 is made self-consistent with spin–orbit coupling, any gap is still under 0.05 eV."]}, "run_times": {"this_property": ["HSE06 single point with band energies (8 atoms, 54 k-points, bands at 4 k-points): 25 s on 16 vCPUs (AMD EPYC).", "HSE06+SOC single point with band energies (8 atoms, 54 k-points, bands at 1 k-point): 97 s on 32 vCPUs (AMD EPYC).", "Together these used 58 vCPU-minutes."]}}